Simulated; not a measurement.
{"formula": "HfNiCuIn", "space_group": "F-43m", "property": "surface energy and work function", "of": {"face": "(1 0 0)", "terminations": ["HfIn, with NiCu at 1.57 Å beneath it as cut", "NiCu, with HfIn at 1.57 Å beneath it as cut"]}, "method": {"name": "r²SCAN on a slab", "program": "dft", "known_error": "In our r²SCAN tests, work functions were 0.2 eV too low on average and up to 0.7 (37 faces of 16 crystals), and five elements' mean surface energies within 21% of measurement; compounds' are untested."}, "notes": ["The slab has no spin, so any moment that Ni would take up at the face is left out.", "The surface stress is rough: in our test on one face of a metal, it went from 0.8 to 1.9 N/m with the mesh and the thickness.", "The cut breaks 10.1 Cu–In (2.72 Å), 10.1 Hf–Cu (2.72 Å), 10.1 Hf–In (3.14 Å), 10.1 Hf–Ni (2.72 Å), 10.1 Ni–Cu (3.14 Å) and 10.1 Ni–In (2.72 Å) bonds per nm², for the two new faces together.", "The slab's two sides differ, so its energy and stress are their means, and any pair of numbers is in the order of the terminations.", "The slab is bare and stoichiometric. A learned potential (PET-OMat) chose its cut and starting positions, from which r²SCAN relaxed it, with its middle held. A reconstruction may have been missed, and no other thickness was tried.", "The values leave out spin–orbit coupling."], "values": {"mean_surface_energy_J_per_m2": 2.03, "work_function_eV": [4.11, 4.44], "mean_tensile_surface_stress_averaged_over_directions_N_per_m": 2.5, "outer_atoms_move_out_from_slab_middle_A": [{"Hf": -0.07, "In": 0.1}, {"Ni": -0.19, "Cu": -0.01}]}, "structure": {"cell": {"a": 6.284}, "sites": [["Hf", "4a", 0, 0, 0], ["Ni", "4c", 0.25, 0.25, 0.25], ["Cu", "4d", 0.75, 0.75, 0.75], ["In", "4b", 0.5, 0.5, 0.5]], "relaxed_in": "r²SCAN", "starting_structure": "a calculated one from the Alexandria database", "slab": {"atoms": 20, "thickness_A": 15.7, "surface_cell": {"a": 4.44, "b": 4.44, "gamma": 90.0}}}, "ground_state": {"method": "r²SCAN", "program": "dft", "energy_above_hull_meV_per_atom": 13, "magnetic_order": "none"}, "notes_on_the_results": {"notes": ["Another cut of this face gives 2.06 J/m², as the mean of its two sides.", "Another cut of this face gives 2.08 J/m²."]}, "run_times": {"this_property": ["The learned potential PET-OMat, first guess at the structure, which DFT may not use (4 atoms): 9 s on 4 vCPUs (AMD EPYC).", "The learned potential PET-OMat, screening and relaxations of candidate slabs, 3 runs (at most 112 atoms): from 20 s (1 face) to 72 s (8 faces) on 16 vCPUs, summing to 2.0 min.", "r²SCAN relaxation in a fixed cell, 6 runs (cell with vacuum): from 27 s (16 atoms, 81 k-points, 5 steps) to 2.0 min (28 atoms, 54 k-points, 5 steps) on 16 vCPUs, summing to 6.2 min.", "r²SCAN single point, 8 runs: from 9 s (16 atoms, 169 k-points, cell with vacuum) to 4.2 min (40 atoms, 91 k-points, cell with vacuum) on 16 vCPUs, summing to 11 min.", "r²SCAN single point, 4 runs: from 64 s (4 atoms, 3,042 k-points) to 2.2 min (4 atoms, 3,510 k-points) on 4 vCPUs (Intel Xeon), summing to 6.5 min.", "Together these used 5.5 vCPU-hours.", "These runs were for 6 cuts of its faces together."]}}